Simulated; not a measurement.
{"formula": "LaPuH2I4", "space_group": "P-6m2", "property": "refractive index and optical absorption", "method": {"name": "r²SCAN+rVV10 by independent particles, moved to HSE06's gap, without excitons, local fields, phonons or spin–orbit coupling", "program": "dft", "known_error": "We have no test on magnets, and in our tests on 54 other crystals with direct gaps over 1.2 eV, it missed the refractive index measured below the gap by 3% on average."}, "notes": ["Spin–orbit coupling, which is left out, splits a partly filled f shell, and may change the gap and this spectrum markedly.", "The onsets share the error of HSE06's gap. We have no test on such magnets, and in our tests on four magnetic dioxides of actinides HSE06 missed the measured gap by 0.3 eV on average.", "Coordinates of k are in the reciprocal axes of the conventional cell.", "The remaining notes are on the crystal's structure and ground state.", "A partly filled 5f shell has several states in r²SCAN, and a calculation can end in one that is up to 0.1 eV per atom above the lowest, with another gap and another ranking of the magnetic orders.", "r²SCAN puts the filled 5f levels of plutonium too high and the empty ones too low, so the real gap may be much wider than r²SCAN's, as it was by 1.5 to 2 eV in our tests of three dioxides.", "With spin–orbit coupling a gap in r²SCAN+rVV10 is usually too narrow, so it needn't be nearer the real one than the gap without.", "r²SCAN+rVV10 can choose the wrong magnetic order, or give one to a crystal that really has none."], "caution": "Some of these results are doubtful; see the notes after them.", "values": {"refractive_index_at_long_wavelengths": 2.14, "electronic_permittivity": 4.59, "refractive_index_at_589_nm": 2.22, "refractive_index_at_589_nm_by_polarisation": {"across c": 2.25, "along c": 2.17}, "birefringence_at_long_wavelengths": 0.042, "birefringence_at_589_nm": 0.087, "abbe_number": 12, "onset_of_direct_absorption_at_1_per_μm_eV": 2.88, "onset_above_band_gap_eV": 0.19, "onset_of_direct_absorption_at_10_per_μm_eV": 2.88, "direct_absorption_at_589_nm_per_μm": 0, "efficiency_of_an_ideal_solar_cell_0.5_μm_thick_by_direct_absorption_percent": 4.5}, "structure": {"cell": {"a": 4.143, "c": 15.509}, "sites": [["La", "1a", 0, 0, 0], ["Pu", "1b", 0, 0, 0.5], ["H", "1c", "1/3", "2/3", 0], ["H", "1f", "2/3", "1/3", 0.5], ["I", "2h", "1/3", "2/3", 0.3631], ["I", "2i", "2/3", "1/3", 0.1424]], "relaxed_in": "r²SCAN+rVV10", "starting_structure": "a calculated one from the Open Quantum Materials Database"}, "ground_state": {"method": "r²SCAN+rVV10", "program": "dft", "energy_above_hull_meV_per_atom": 5, "magnetic_order": "ferromagnetic", "kind_of_order_is_decided_in_this_method": false}, "notes_on_the_results": {"notes": ["Every transition is moved up by 2.22 eV, which makes the least direct gap 2.88 eV, as in HSE06. The band gap in HSE06 is 2.69 eV, and without phonons nothing is absorbed between the two.", "The transition across r²SCAN+rVV10's least direct gap, at a point near k = (0.14, 0.12, 0.06), is weak: its Kane energy 2|p|²/m is 0.03 eV, as a mean over polarisations (0.04 across c and 0.00 along c). No transition at that point up to 3.0 eV higher has a mean Kane energy of 1 eV. But absorption is strong just above that gap, so the transition across the least direct gap doesn't describe the edge.", "Some polarisation reaches 1 per μm at 2.88 eV, and at 3.30 eV all of them do, a spread of 0.42 eV. By axis, it is first reached at 2.88 eV across c and 3.30 eV along c.", "Up to 10 eV, the mean ε₂, smoothed by 0.1 eV, has peaks of 0.88 at 5.2 eV, 6.1 at 7.0 eV and 8.8 at 8.9 eV.", "Sunlight (AM1.5G) offers 4.1 mA/cm² above the band gap of 2.69 eV, of which a film 500 nm thick on a mirror, with no reflection at its front, absorbs 2.1 by direct transitions. With only the radiative loss of a perfect absorber with that gap, a film's efficiency would be 4.5%. That is as uncertain as the absorption near the edge.", "The shift exceeds the gap that it corrects, so the strength of the absorption near the edge is uncertain. Where that absorption is strong, the index is uncertain too, even at long wavelengths. In a magnet one shift for all transitions is crude, and those within an ion's own shell, which colour many such crystals, are missing. Its magnetic order, with its orbitals, has less symmetry than the given structure, and so adds to any difference between polarisations. Domains, or warmth, would average that part out. Local fields would lower the index and the absorption most for light polarised perpendicular to its layers. In our tests on four layered semiconductors, that index less the one within the layers was 0.2 to 0.6 too high, so a large birefringence may be half the real one, and a small one many times too small or of the wrong sign. With Pu, spin–orbit coupling could lower the edge by anything from almost nothing to about 1.2 eV, and no value from this spectrum is corrected for that. If p, d or f levels of Pu and I form a band edge, spin–orbit coupling mixes them, which can brighten a weak or forbidden transition, though not one that parity forbids, and can shrink the spread between polarisations. r²SCAN+rVV10 misplaces the f levels of La and Pu, so the transitions from or to them are unreliable.", "The order of its spins splits polarisations that the given structure makes alike, so the spread of the onsets is unsure, and the birefringence may owe something to that order.", "The remaining notes are on the crystal's structure and ground state.", "The ground state's moments on plutonium are the spins alone, without the orbital moments that spin–orbit coupling brings. The real moments on plutonium, and their order, may be quite different, or they may vanish.", "The magnetic order is undecided, since the lowest states are too close to rank with confidence.", "A distortion to a lower symmetry shifts atoms by up to 0.02 Å, which is averaged out in the structure that is given."]}, "run_times": {"this_property": ["HSE06 single point with band energies, 2 runs (8 atoms, 30 k-points, bands at 7 k-points, spin-polarised): 5.6 to 6.2 min each on 16 vCPUs (Intel Xeon).", "PBEsol+U single point, 2 runs (8 atoms, 12 k-points, spin-polarised): 22 to 27 s each on 4 vCPUs (Intel Xeon).", "PBEsol+U search for the lowest filling of the orbitals (8 atoms, 12 k-points, spin-polarised, light settings): 2.0 min on 4 vCPUs (Intel Xeon).", "r²SCAN+rVV10 single point with independent-particle optics, 2 runs (8 atoms, 192 k-points, spin-polarised): 4.4 min (1 k-point for the optics, 38 empty bands) and 9.5 min (66 empty bands, k·p interpolation between the k-points) on 16 vCPUs (Intel Xeon).", "Together these used 7.1 vCPU-hours."]}}